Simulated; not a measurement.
{"title": "The residual resistivity of Al3Zr (D023) with vacancies on sites of Zr, 2.9 for each 100 of all its sites, which is 12% of its Zr sites", "composition, at.%": {"Zr": 22.8, "Al": 77.2}, "the perfect crystal": "Al3Zr (D023), I4/mmm (139)", "series": ["The residual resistivity of Al3Zr (D023) with vacancies on sites of Zr", "The residual resistivity of Al3Zr (D023) with defects, about 3 for each 100 of all the crystal's sites", "The residual resistivity of aluminides with vacancies on sites of the other element, about 3 for each 100 of all the crystal's sites"], "method": "The Kubo–Greenwood formula, summed by our own script on the levels and velocities of plane-wave PAW DFT in VASP 6.6.1, in r²SCAN, PBEsol and LDA, all on structures that PBEsol relaxed at 400 eV on 2×2×2 k-points. Each method has one self-consistent run on each cell, on 8 other inequivalent k-points, at 400 eV, with a Gaussian smearing of 0.1 eV and the PBE PAW datasets Al and Zr_sv. The runs have no spin, and no moments were tried. A periodic cell conducts perfectly by itself, so each one's conductivity, as a mean over directions, was summed with an added scattering rate η of 0.1 to 0.5 eV (a Lorentzian's half width), and fitted to 1/(ρ + aη) + cη. The result is the cells' mean ρ, and the extrapolation is our own. The atoms are at rest, so it leaves out phonons, as well as grain boundaries, surfaces, spin–orbit coupling and localisation beyond the cell.", "structures found by": "Three supercells of different shapes each had 52 Zr and 156 Al sites. In each, 6 random Zr atoms were taken out. Each cell was shaken and relaxed on the learned potential PET-MAD, and PBEsol then relaxed its atoms and its cell. The disorder is frozen in, and wasn't annealed. We didn't calculate whether the crystal would hold so much, or would hold it in this form, so a real film may instead have other defects, clusters or a second phase.", "our tests": "We compared about 680 of our results with about 3 defects for each 100 sites, in PBEsol, with the dilute limit by another method and program, which they needn't match exactly. In hosts with ample carriers, about 530 defects with no spin gave a median of 0.99 times that limit, with four fifths between 0.78 and 1.22 times, and all between 0.3 and 2.5. Another 70 weak scatterers, whose limit is under 5 µΩ·cm, gave 0.8 to 2.3 times, and 34 that were run with spin 0.2 to 1.9. In semimetals and other hosts with few carriers, 46 gave 0.1 to 3.3 times. That leaves out the cases that we call unresolved and ten whose guests lay in another place, and no larger amount was compared. The functionals share these errors, so their spread is no bound on them.", "lab check": "This method narrowly passed its lab check on crystals. r²SCAN (or PBEsol, for three with moments) was off by a factor of 1.32 on average, where our limit for passing is 1.35, against the measured residual resistivities of 21 crystals with 2 to 26% of vacancies or solutes. It gave 0.6 to 1.3 times the measured value, but 3.5 times for one nitride whose perfect crystal is unstable. It put in the right order all ten pairs that differ only in amount, and whose measured values differ by over 20%. None had interstitials or exchanged atoms, and none was of NiAl, TiN, Ru, Mo, Rh or Ir.", "results": {"r²SCAN": {"the residual resistivity, in µΩ·cm": 101, "the same from each cell alone, µΩ·cm": [94.2, 110, 99.7], "the same from η of 0.2 to 0.6 eV, µΩ·cm": 110, "the same for the perfect crystal, which should give zero, µΩ·cm": 1.9, "states at the Fermi level, per eV and atom": 0.26, "the perfect crystal's states there": 0.24}, "PBEsol": {"the residual resistivity, in µΩ·cm": 101, "the same from each cell alone, µΩ·cm": [94.1, 110, 99.1], "the same from η of 0.2 to 0.6 eV, µΩ·cm": 110, "the same for the perfect crystal, which should give zero, µΩ·cm": 2.5, "states at the Fermi level, per eV and atom": 0.28, "the perfect crystal's states there": 0.26}, "LDA": {"the residual resistivity, in µΩ·cm": 101, "the same from each cell alone, µΩ·cm": [94.2, 110, 99.3], "the same from η of 0.2 to 0.6 eV, µΩ·cm": 110, "the same for the perfect crystal, which should give zero, µΩ·cm": 2.5, "states at the Fermi level, per eV and atom": 0.28, "the perfect crystal's states there": 0.26}}, "the methods' range, as % of their mean": 0, "the resistivity over the number of defects for each 100 of all the sites, µΩ·cm": {"r²SCAN": 35, "PBEsol": 35, "LDA": 35}, "each element's rough share of the states at the Fermi level within the atoms' spheres, in r²SCAN, %": {"Zr": 69, "Al": 31}, "the relaxed cells, in PBEsol": {"density, g/cm³": 3.97, "the perfect crystal's density, g/cm³": 4.19, "swelling over the perfect crystal with as many sites, % by volume (unsure by 0.5 points or more)": -1.0, "the largest principal strain of any cell against the perfect crystal, at equal volumes, % (unsure by up to 2 points)": 0.4, "rms move of the atoms from their sites, Å": 0.06, "shortest and typical distance from an atom of the first element to the nearest of the second, Å": {"Zr–Zr": [3.91, 3.96], "Zr–Al": [2.77, 2.81], "Al–Al": [2.69, 2.81]}}, "the first cell": {"vectors, Å": [[-7.946, -11.923, -0.001], [11.921, -7.95, 0.004], [0.005, -0.001, 17.1]], "atoms, Å": [["Al", 1.92, -15.86, 17.04], ["Al", 0.02, -13.91, 17.07], ["Al", 1.98, -15.9, 4.27], ["Al", 0.0, -13.92, 4.27], ["Al", 0.01, -15.91, 6.43], ["Al", -0.1, -16.01, 10.76], ["Al", 3.99, -17.87, 8.54], ["Al", 1.99, -15.9, 8.56], ["Al", 3.97, -17.89, 12.84], ["Al", 2.02, -15.88, 12.84], ["Al", 1.88, -17.78, 14.97], ["Al", 2.07, -17.97, 2.11], ["Al", 5.93, -15.9, 0.03], ["Al", 3.94, -13.85, 0.04], ["Al", 5.98, -15.93, 4.24], ["Al", 3.97, -13.91, 4.27], ["Al", 4.08, -15.79, 6.38], ["Al", 3.98, -15.88, 10.7], ["Al", -1.88, -11.96, 17.02], ["Al", -3.98, -9.96, 0.0], ["Al", -1.98, -11.93, 4.29], ["Al", -3.96, -9.94, 4.27], ["Al", -3.96, -11.92, 6.39], ["Al", -3.98, -11.93, 10.72], ["Al", -0.01, -13.93, 8.58], ["Al", -1.99, -11.92, 8.56], ["Al", 0.01, -13.91, 12.81], ["Al", -2.02, -11.93, 12.85], ["Al", -1.78, -13.91, 14.97], ["Al", -1.95, -13.92, 2.12], ["Al", 1.95, -11.96, 17.07], ["Al", 0.01, -10.0, 17.08], ["Al", 1.97, -11.91, 4.3], ["Al", 0.01, -9.93, 4.27], ["Al", 0.0, -11.92, 6.4], ["Al", 0.01, -11.91, 10.76], ["Al", 4.02, -13.92, 8.52], ["Al", 2.01, -11.93, 8.56], ["Al", 3.98, -13.92, 12.85], ["Al", 2.01, -11.94, 12.84], ["Al", 1.8, -13.91, 15.0], ["Al", 2.07, -13.8, 2.15], ["Al", 5.9, -11.92, 0.05], ["Al", 3.97, -10.0, 0.01], ["Al", 5.96, -11.93, 4.28], ["Al", 3.97, -9.92, 4.29], ["Al", 4.08, -12.04, 6.37], ["Al", 3.98, -11.94, 10.7], ["Al", 7.9, -13.92, 8.51], ["Al", 5.96, -11.98, 8.5], ["Al", -3.96, -5.96, 12.83], ["Al", 5.97, -11.92, 12.83], ["Al", 5.96, -13.91, 15.0], ["Al", 5.86, -13.81, 2.17], ["Al", -1.98, -3.96, 0.01], ["Al", 7.94, -9.93, 0.03], ["Al", -2.01, -3.96, 4.28], ["Al", 7.95, -9.94, 4.26], ["Al", 7.85, -12.03, 6.39], ["Al", 7.94, -11.93, 10.69], ["Al", -3.98, -9.92, 8.54], ["Al", 5.96, -15.85, 8.5], ["Al", -3.98, -9.92, 12.84], ["Al", 5.96, -15.9, 12.84], ["Al", -5.97, -9.94, 14.98], ["Al", -6.07, -10.04, 2.14], ["Al", -1.98, -7.97, 0.01], ["Al", 7.93, -13.91, 0.03], ["Al", -1.98, -7.96, 4.28], ["Al", -3.95, -5.98, 4.26], ["Al", -4.08, -7.84, 6.4], ["Al", -3.98, -7.94, 10.69], ["Al", 0.01, -9.93, 8.55], ["Al", -2.0, -7.94, 8.54], ["Al", 0.0, -9.93, 12.83], ["Al", -2.0, -7.96, 12.84], ["Al", -1.88, -10.04, 14.97], ["Al", -1.98, -9.94, 2.13], ["Al", 2.0, -7.99, 17.09], ["Al", 0.01, -5.97, 0.0], ["Al", 1.99, -7.95, 4.26], ["Al", 0.01, -5.96, 4.27], ["Al", 0.01, -7.96, 6.41], ["Al", 0.01, -7.95, 10.72], ["Al", 4.0, -9.94, 8.55], ["Al", 2.02, -7.94, 8.56], ["Al", 3.97, -9.92, 12.82], ["Al", 2.01, -7.97, 12.82], ["Al", 1.91, -10.05, 14.97], ["Al", 2.1, -10.06, 2.13], ["Al", 5.97, -7.95, 17.08], ["Al", 4.0, -5.95, 17.07], ["Al", 5.98, -7.96, 4.25], ["Al", 3.97, -5.96, 4.27], ["Al", 3.99, -7.94, 6.39], ["Al", 4.08, -7.84, 10.68], ["Al", 7.92, -9.94, 8.54], ["Al", 5.97, -7.9, 8.59], ["Al", 7.96, -9.93, 12.82], ["Al", 5.96, -7.97, 12.84], ["Al", 5.95, -9.95, 14.96], ["Al", 5.86, -10.04, 2.15], ["Al", 9.97, -7.92, 0.03], ["Al", 7.97, -5.91, 17.07], ["Al", 9.92, -7.95, 4.27], ["Al", 7.96, -5.95, 4.26], ["Al", 7.94, -7.94, 6.39], ["Al", 7.85, -7.84, 10.71], ["Al", 0.0, -1.99, 8.55], ["Al", 9.92, -7.94, 8.55], ["Al", -0.01, -1.99, 12.82], ["Al", 9.93, -7.95, 12.83], ["Al", 9.95, -9.92, 14.98], ["Al", 10.03, -9.83, 2.14], ["Al", 0.0, -5.97, 8.55], ["Al", -2.01, -3.99, 8.54], ["Al", 0.0, -5.97, 12.83], ["Al", -1.99, -3.98, 12.83], ["Al", -1.99, -5.98, 14.97], ["Al", -1.98, -5.97, 2.16], ["Al", 1.98, -3.95, 0.0], ["Al", 0.0, -1.93, 0.03], ["Al", 2.0, -3.97, 4.26], ["Al", 0.0, -2.0, 4.27], ["Al", 0.0, -3.97, 6.38], ["Al", 0.0, -3.97, 10.7], ["Al", 4.03, -5.96, 8.59], ["Al", 2.01, -3.99, 8.56], ["Al", 3.96, -5.97, 12.84], ["Al", 1.99, -3.96, 12.81], ["Al", 2.0, -5.97, 14.94], ["Al", 2.0, -5.96, 2.13], ["Al", -1.88, -15.86, 17.02], ["Al", -3.94, -13.9, 17.08], ["Al", 5.96, -3.98, 4.27], ["Al", -3.96, -13.92, 4.26], ["Al", 3.98, -3.98, 6.42], ["Al", 4.08, -4.08, 10.72], ["Al", 7.91, -5.97, 8.59], ["Al", 5.97, -4.03, 8.61], ["Al", 7.95, -5.96, 12.84], ["Al", -1.99, -15.88, 12.86], ["Al", 6.06, -5.86, 14.94], ["Al", 5.98, -5.95, 2.11], ["Al", -6.02, -11.92, 0.04], ["Al", 3.94, -17.91, 0.03], ["Al", -5.93, -11.93, 4.26], ["Al", 3.96, -17.86, 4.29], ["Al", 11.92, -7.96, 6.35], ["Al", 11.92, -7.96, 10.69], ["Al", -3.96, -13.93, 8.57], ["Al", -5.95, -11.93, 8.55], ["Al", -3.99, -13.91, 12.83], ["Al", -5.96, -11.91, 12.82], ["Al", 1.98, -1.97, 14.97], ["Al", 1.9, -1.89, 2.12], ["Zr", 0.03, -15.91, 2.06], ["Zr", 2.01, -17.88, 10.57], ["Zr", 2.01, -17.88, 6.52], ["Zr", 3.96, -15.88, 2.03], ["Zr", 3.97, -15.88, 15.07], ["Zr", -3.95, -11.94, 2.01], ["Zr", -3.96, -11.93, 15.07], ["Zr", -1.98, -13.9, 10.59], ["Zr", -1.98, -13.91, 6.54], ["Zr", -0.01, -11.91, 2.07], ["Zr", 1.97, -13.92, 10.6], ["Zr", 1.97, -13.91, 6.55], ["Zr", 3.97, -11.95, 15.05], ["Zr", 5.97, -13.91, 10.58], ["Zr", 7.96, -11.92, 2.04], ["Zr", 7.96, -11.92, 15.09], ["Zr", -5.96, -9.94, 10.57], ["Zr", -5.96, -9.95, 6.51], ["Zr", -3.99, -7.96, 2.03], ["Zr", -3.98, -7.96, 15.1], ["Zr", -1.99, -9.93, 10.58], ["Zr", -2.0, -9.92, 6.54], ["Zr", 0.03, -7.96, 2.03], ["Zr", 0.01, -7.97, 15.08], ["Zr", 2.02, -9.93, 10.57], ["Zr", 2.02, -9.95, 6.53], ["Zr", 3.98, -7.94, 1.99], ["Zr", 3.98, -7.95, 15.05], ["Zr", 5.96, -9.94, 10.57], ["Zr", 5.96, -9.94, 6.51], ["Zr", 7.93, -7.96, 2.03], ["Zr", 7.94, -7.96, 15.07], ["Zr", 9.91, -9.94, 10.56], ["Zr", 9.92, -9.94, 6.53], ["Zr", -1.98, -5.96, 10.58], ["Zr", -1.98, -5.97, 6.53], ["Zr", 0.0, -3.97, 2.03], ["Zr", 0.0, -3.98, 15.08], ["Zr", 1.99, -5.96, 10.57], ["Zr", 1.98, -5.96, 6.52], ["Zr", 3.98, -3.96, 2.01], ["Zr", 3.97, -3.95, 15.07], ["Zr", 5.96, -5.96, 6.52], ["Zr", 3.97, -19.86, 15.06], ["Zr", 1.99, -2.0, 10.57], ["Zr", 2.0, -1.99, 6.53]]}, "run_times": ["relaxations with the learned potential PET-MAD, and not DFT, 4 runs (202 to 208 atoms): 28 to 41 s each on 4 vCPUs (AMD EPYC, Intel Xeon).", "PBEsol relaxation, in VASP, 4 runs (202 to 208 atoms): 744 to 1,207 s each on 32 vCPUs (AMD EPYC).", "r²SCAN single point with optical matrix elements, in VASP, 6 runs (202 to 208 atoms): 1,203 to 2,415 s each on 32 vCPUs (AMD EPYC).", "PBEsol single point with optical matrix elements, in VASP, 6 runs (202 to 208 atoms): 833 to 1,529 s each on 32 vCPUs (AMD EPYC).", "LDA single point with optical matrix elements, in VASP, 6 runs (202 to 208 atoms): 992 to 1,597 s each on 32 vCPUs (AMD EPYC, Intel Xeon)."]}